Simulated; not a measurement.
{"formula": "LiBi2PaO6", "space_group": "P2_1/c", "property": "electric field gradients and quadrupole couplings", "method": {"name": "r²SCAN", "program": "dft", "known_error": "In our tests on 74 crystals, 83 quadrupole couplings of various elements lay typically 10% from the measured ones, and within 25% four times in five, though small ones can be far off."}, "notes": ["The gradients are for atoms at rest. Vzz is the tensor's principal value of largest size. A coupling is the size of eQVzz/h, for the isotope's tabulated quadrupole moment Q (Stone, IAEA, INDC(NDS)-0833, 2021, and for Bi arXiv:2503.19488). A site's number counts its element's sites in the structure's order. The gradients are calculated with harder PAW data than usual, which can change the gradients at elements other than Bi by about a tenth.", "Spin–orbit coupling is left out, which can move the gradients at and beside Bi and Pa. In our tests it moved some heavy elements' by next to nothing, and Bi's in Bi₂Se₃ by over half.", "The remaining notes are on the crystal's structure and ground state.", "Few compounds of Pa have been made, so a missing competing phase is likelier than usual.", "Where empty 5f levels set the gap, that in r²SCAN can be far narrower than a hybrid functional's, and we haven't tested it against measurement.", "With spin–orbit coupling a gap in r²SCAN is usually too narrow, so it needn't be nearer the real one than the gap without."], "values": {"sites": {"Li": {"Vzz_1e21_V_per_m2": -0.39, "asymmetry": 0.71, "isotope": "7Li", "quadrupole_coupling_size_MHz": 0.375, "highest_NQR_line_MHz": 0.203}, "Bi": {"Vzz_1e21_V_per_m2": -46.7, "asymmetry": 0.53, "Vzz_axis": "at 42° to its shortest bond (to O)", "isotope": "209Bi", "quadrupole_coupling_size_MHz": 477, "highest_NQR_line_MHz": 77.6}, "Pa": {"Vzz_1e21_V_per_m2": 41.9, "asymmetry": 0.63}, "O1": {"Vzz_1e21_V_per_m2": 4.07, "asymmetry": 0.45, "isotope": "17O", "quadrupole_coupling_size_MHz": 2.52, "highest_NQR_line_MHz": 0.729}, "O2": {"Vzz_1e21_V_per_m2": 6.09, "asymmetry": 0.34, "isotope": "17O", "quadrupole_coupling_size_MHz": 3.77, "highest_NQR_line_MHz": 1.11}, "O3": {"Vzz_1e21_V_per_m2": 5.17, "asymmetry": 0.29, "isotope": "17O", "quadrupole_coupling_size_MHz": 3.2, "highest_NQR_line_MHz": 0.944}}}, "structure": {"cell": {"a": 5.931, "b": 5.081, "c": 12.038, "beta": 119.55}, "sites": [["Li", "2a", 0, 0, 0], ["Bi", "4e", 0.1985, 0.0023, 0.6954], ["Pa", "2d", 0.5, 0, 0.5], ["O", "4e", 0.1509, 0.7109, 0.9569], ["O", "4e", 0.2377, 0.2162, 0.3301], ["O", "4e", 0.4004, 0.2465, 0.6248]], "relaxed_in": "r²SCAN", "starting_structure": "a calculated one from the Alexandria database"}, "ground_state": {"method": "r²SCAN", "program": "dft", "energy_above_hull_meV_per_atom": 85, "magnetic_order": "none"}, "notes_on_the_results": {"notes": ["By Löwdin's projections, Bi's p orbital along the axis of Vzz holds 0.67 electrons, and the two across it 0.51 each on average. These counts move charge from anions to cations, so they compare only between sites with like neighbours, and to about 0.03 electron. In our tests an imbalance of under 0.2 electron followed the gradient poorly."]}, "run_times": {"this_property": ["r²SCAN single point with electric field gradients (20 atoms, 120 k-points, 800 eV cutoff): 39 s on 16 vCPUs (Intel Xeon).", "r²SCAN single point (20 atoms, 120 k-points): 19 s on 16 vCPUs (Intel Xeon).", "Together these used 15 vCPU-minutes."]}}